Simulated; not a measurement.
{"formula": "Ca2CeMoO6", "space_group": "P2_1/c", "property": "electric field gradients and quadrupole couplings", "method": {"name": "r²SCAN+U (U = 1 eV on Ce and 2.7 eV on Mo)", "program": "dft", "known_error": "In our tests on 74 crystals, none a known magnet or with a U, 83 quadrupole couplings lay typically 10% from the measured ones, but small ones can be far off, and in four salts with nearly degenerate d orbitals Fe's Mössbauer splittings were mostly 1.6 to 3 times too large."}, "notes": ["The gradients are for atoms at rest. Vzz is the tensor's principal value of largest size. A coupling is the size of eQVzz/h, for the isotope's tabulated quadrupole moment Q (Stone, IAEA, INDC(NDS)-0833, 2021). A site's number counts its element's sites in the structure's order.", "Spin–orbit coupling is left out, which can move the gradients at and beside Ce. In our tests it moved some heavy elements' by next to nothing, and Bi's in Bi₂Se₃ by over half.", "The gradients are those of the magnetic state, whose order, uneven filling of the orbitals or slight distortion can give a site a gradient or an asymmetry that the structure's symmetry forbids. Where it makes a site's atoms differ, the largest is given. An NQR line leaves out the hyperfine field of that order, which would split it.", "The remaining notes are on the crystal's structure and ground state.", "The gap in r²SCAN+U may be too narrow, but a U on Mo or W can also open a gap in a crystal that is really a metal.", "r²SCAN+U can choose the wrong magnetic order, or give one to a crystal that really has none."], "caution": "Some of these results are doubtful; see the notes after them.", "values": {"sites": {"Ca": {"Vzz_1e21_V_per_m2": -2.72, "asymmetry": 0.63, "isotope": "43Ca", "quadrupole_coupling_size_MHz": 2.68, "highest_NQR_line_MHz": 0.55}, "Ce": {"Vzz_1e21_V_per_m2": null}, "Mo": {"Vzz_1e21_V_per_m2": -11.6, "asymmetry": 0.21, "isotope": "95Mo", "quadrupole_coupling_size_MHz": 6.15, "highest_NQR_line_MHz": 1.83}, "O1": {"Vzz_1e21_V_per_m2": 2.35, "asymmetry": 0.87, "Vzz_axis": "towards a neighbouring Mo", "isotope": "17O", "quadrupole_coupling_size_MHz": 1.46, "highest_NQR_line_MHz": 0.393}, "O2": {"Vzz_1e21_V_per_m2": 1.96, "asymmetry": 0.91, "Vzz_axis": "towards a neighbouring Mo", "isotope": "17O", "quadrupole_coupling_size_MHz": 1.21, "highest_NQR_line_MHz": 0.325}, "O3": {"Vzz_1e21_V_per_m2": 2.19, "asymmetry": 0.62, "Vzz_axis": "towards a neighbouring Mo", "isotope": "17O", "quadrupole_coupling_size_MHz": 1.36, "highest_NQR_line_MHz": 0.382}}}, "structure": {"cell": {"a": 5.637, "b": 5.853, "c": 9.88, "beta": 124.82}, "sites": [["Ca", "4e", 0.228, 0.0545, 0.7468], ["Ce", "2a", 0, 0, 0], ["Mo", "2d", 0.5, 0, 0.5], ["O", "4e", 0.1415, 0.1944, 0.4395], ["O", "4e", 0.2525, 0.7155, 0.4318], ["O", "4e", 0.3845, 0.0516, 0.2669]], "relaxed_in": "r²SCAN+U (U = 1 eV on Ce and 2.7 eV on Mo)", "starting_structure": "a calculated one from the Alexandria database"}, "ground_state": {"method": "r²SCAN+U", "program": "dft", "energy_above_hull_meV_per_atom": 63, "magnetic_order": "ferromagnetic"}, "notes_on_the_results": {"notes": ["In 10²¹ V/m², Vzz comes out as +10.6 (asymmetry 0.85) at Ce. That isn't given as a value, since the f shell may be partly filled, and this calculation can't be relied on for which of its orbitals are filled.", "By Löwdin's projections, O1's p orbital along the axis of Vzz holds 1.59 electrons, and the two across it 1.68 each on average; O2's p orbital along the axis of Vzz holds 1.61 electrons, and the two across it 1.68 each on average; O3's p orbital along the axis of Vzz holds 1.61 electrons, and the two across it 1.68 each on average. These counts move charge from anions to cations, so they compare only between sites with like neighbours, and to about 0.03 electron. In our tests an imbalance of under 0.2 electron followed the gradient poorly.", "Where the asymmetry is near 1, Vzz's sign and axis say little.", "The remaining notes are on the crystal's structure and ground state.", "The electrons with a U may settle in several states, and this is the lowest that a search found in this cell."]}, "run_times": {"this_property": ["r²SCAN+U single point with electric field gradients (20 atoms, 192 k-points, spin-polarised): 58 s on 16 vCPUs (Intel Xeon).", "r²SCAN+U single point (20 atoms, 192 k-points, spin-polarised): 2.0 min on 16 vCPUs (Intel Xeon).", "Together these used 47 vCPU-minutes."]}}